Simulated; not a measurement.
{"formula": "Y6RuPd5", "space_group": "Cmmm", "property": "optical response and colour of a metal", "method": {"name": "r²SCAN", "program": "dft", "known_error": "In our tests on 21 metals, its reflectance near 633 nm missed the measured one by 4 percentage points in the median, but by 19 to 28 in copper, TiN and AuAl₂, and in an earlier test by 38 in VN."}, "notes": ["The spectrum is that of independent particles, without local fields or spin–orbit coupling. The free electrons' damping isn't calculated, but taken as 0.1 eV. The transitions between bands are smeared by 0.1 eV, and their lifetimes, which would smooth peaks and dips, are left out.", "A reflectance is a flat surface's at normal incidence, and the colour is that of its mirror reflection in daylight. They and ε are means over polarisations. The film is free-standing and has that mean ε, and the sunlight is AM1.5G. The sphere is far smaller than the wavelength, and a value for a range is a mean over photon energy.", "The lowest plasmon is taken as the first energy at which ε₁ rises through zero with an ε₂ under 2, or under 5 if that zero is sharp. The strongest peak of energy loss can lie far higher. Over 8 eV ε₁ often grazes zero, so the plasmon can be many eV wide, and another zero could have counted. Its energy hasn't been tested against measurement."], "values": {"unscreened_plasma_energy_of_free_electrons_eV": 5.12, "least_unscreened_plasma_energy_over_polarisations_eV": 4.98, "polarisation_of_plasmon_and_onset": "none, as they are those of the mean ε", "lowest_plasmon_eV": 11.28, "interband_onset_eV": null, "reflectance_percent": {"450 nm": 42, "550 nm": 48, "633 nm": 54, "650 nm": 55}, "permittivity_at_633_nm": {"ε1": -4.4, "ε2": 11}, "interband_ε2": {"0.5 eV": 52, "0.75 eV": 23, "1 eV": 17, "1.25 eV": 15, "1.5 eV": 14, "2 eV": 10, "3 eV": 6.9, "5 eV": 9.2}, "plasmonic_quality_−ε1/ε2_at_633_nm": 0.41, "colour_CIELAB": {"L*": 75, "a*": 2, "b*": 7, "C*": 7}, "sunlight_absorbed_by_an_opaque_piece_percent": 39, "daylight_through_a_10_nm_film_percent": 40, "width_of_hyperbolic_range_eV": 0.0, "absorption_of_a_small_sphere_in_water_um2_per_um3": {"400 to 700 nm": 28, "700 to 1350 nm": 7.3}, "mean_interband_ε2_from_800_to_2500_nm": 21}, "structure": {"cell": {"a": 4.933, "b": 14.767, "c": 6.943}, "sites": [["Y", "4k", 0, 0, 0.2444], ["Y", "8n", 0, 0.3362, 0.2469], ["Ru", "2b", 0.5, 0, 0], ["Pd", "2c", 0.5, 0, 0.5], ["Pd", "4i", 0, 0.1665, 0], ["Pd", "4j", 0, 0.1681, 0.5]], "relaxed_in": "r²SCAN", "starting_structure": "a calculated one from the Alexandria database"}, "ground_state": {"method": "r²SCAN", "program": "dft", "energy_above_hull_meV_per_atom": 32, "magnetic_order": "none"}, "notes_on_the_results": {"notes": ["The free electrons' plasma energy is 5.12 eV (5.2 along a, 5.0 along b and 5.2 along c). The mean ε₁ first rises through zero at 3.10 eV, but with an ε₂ of 6.7 that is too damped to count as a plasmon. The lowest zero that is sharp, or has little loss, is the plasmon at 11.28 eV.", "Up to 8 eV, the mean ε₂ of the transitions between bands has a local peak of 9.3 at 4.9 eV. It is already over 1 at 0.3 eV, the lowest energy that is looked at, so no onset is given. A clear window, in which it stays under 1 just above the plasmon, is looked for only where the plasmon lies under 5 eV.", "Between 0.5 and 5 eV, a small sphere of it in water absorbs with its most prominent peak at 3.23 eV, where its cross-section for each volume is 40 μm² per μm³ and ε is 0.38 + 5.5i for the polarisation that absorbs most. The sphere's plasmon needs ε₁ near −3.5 and a small ε₂.", "From 3.00 eV to 3.22 eV, ε₁ is negative for one polarisation and positive for another, and that is the widest of several such stretches. But to count as hyperbolic it has to be larger in size than ε₂ in both, and no such range is 0.05 eV wide. Within that stretch it comes nearest at 3.08 eV, where ε is −0.37 + 6.3i along a, −0.15 + 7.4i along b and 0.38 + 6.5i along c."]}, "run_times": {"this_property": ["r²SCAN single point with independent-particle optics (12 atoms, 270 k-points, 135-point k-mesh for the optics, 220 bands, k·p interpolation between the k-points): 3.3 min on 4 vCPUs (Intel Xeon)."]}}